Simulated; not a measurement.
{"film": "amorphous In–Ga oxide (In:Ga = 3:1)", "defect": "an oxygen vacancy", "method": "Plane-wave PAW DFT in VASP 6.6.1, with the potentials In_d, Ga_d_GW, Zn, O and H, at 450 eV, in a periodic amorphous cell of about 72 metal atoms, made self-consistent at the one k-point (¼, ¼, ¼). Each run begins with a rough one in PBEsol, which in a charged cell gives a BRMIX warning, as it starts from neutral atoms. Every run is a single point at a structure that r²SCAN relaxed in our DFT code, in a cell that a learned potential had quenched. A defect's structure is a minimum from a search about one site. It needn't be the lowest there, nor its charge the stable one. The cell has one defect for about 100 O, and a uniform background cancels any charge. Its O are matched to the perfect film's by the least movement, which also names any vacant site, and a distance from the defect is from the nearest of that site and its H. The O K edge is the absorption of X-rays by one O's 1s electron, in the dipole approximation, as the mean of three polarisations. The cell is made self-consistent, without spin, with a whole 1s electron or half of one taken from that O and from the cell, in the meta-GGA r²SCAN or LAK. With that density held, the empty levels are found at four special k-points. A line's energy is its level, plus the cost in total energy of the whole hole in the same functional, plus one constant for each method, which puts crystalline ZnO's highest peak at 537.6 eV, the median of seven published spectra, which span 1.1 eV. Lines are Gaussians, 1 eV wide at half height, and there are no vibrations or excitations of a second electron. Everything is for 528 to 548 eV. The edge is where the cross-section first reaches 0.25 Mb, the mean energy is weighted by it, and a peak is a maximum that stands out by 3% of the highest. An initial-state shift is the depth of r²SCAN's 1s level with no hole, less the mean in the perfect cell. For that, the levels of the half of the atoms that lie furthest from the defect are aligned with the perfect cell's. The O is the hydroxyl's, or at a vacancy the one within 4 Å whose level the vacancy changes most, up or down. It's compared with the O at the same site of the perfect film. A film's spectrum would be the mean over all its O. In, Ga and Zn count as bonded to O within 2.65, 2.35 and 2.5 Å, and to H within 2.45, 2.2 and 2.25, and H to O within 1.3.", "film's_making": "The film is modelled by 8 cubic, periodic and stoichiometric cells of 180 atoms, with no surface and no hydrogen of their own. A learned potential cooled each from a melt, at 10 K/ps from 1,900 to 700 K, at no pressure. r²SCAN relaxed the cells to zero pressure, though a cube keeps a shear stress of about 1 GPa, and aged them: it put a vacancy (neutral, and +2) or a proton at each O, or a hydride beside each metal atom, relaxed, undid that and relaxed again, and kept any form that was over 0.04 eV lower with no O–O or metal–metal bond. A wider search can still find lower ones. A sputtered or ALD film isn't made so, and its structure may differ.", "known_errors": "At three sites in r²SCAN with a whole hole, a 3×3×3 mesh in place of the four k-points changed the cross-section by 1% on average, and moved the edge and peaks by at most 0.1 eV, though a faint peak can come or go. No larger cell was tried, and no second code has repeated a spectrum.", "lab_check": "Six measured peaks of crystalline β-Ga₂O₃, In₂O₃ and Mg(OH)₂ were compared with our nearest ones. On the scale that we had fixed beforehand, from the highest peaks of ZnO and MgO, r²SCAN's with a whole hole were 1.0 eV off on average, or 30% of the peaks' spacing, which misses our bar of 15%. That matched different peaks of MgO, so after seeing the spectra we set the scale here on ZnO alone. On it the miss is 0.5 eV (15%) with a whole hole in either functional, which is no fresh test. Half a hole does as well on the oxides, but gives no separate first peak in the hydroxide. The heights weren't checked, and we found no measured spectrum of a film like these or of a defect.", "series": "O K edges: oxygen vacancies in amorphous In–Ga oxide (In:Ga = 3:1)", "cell": {"name": "cell 1, site 87", "atoms_with_no_defect": "In54 Ga18 O108", "side_Å": 13.27, "film's_density_g/cm³": 6.51}, "charge": "0", "metals_about_the_vacant_site_in_the_perfect_film": "In2Ga", "atoms_within_4_Å_of_the_defect_or_described_below,_by_their_numbers_in_this_cell,_xyz_in_Å": "the vacant site: 0.00 0.00 0.00; Ga 68: -1.12 1.13 -0.27; In 2: -1.00 -1.65 -0.30; In 1: 1.09 -0.51 2.32; O 117: 0.86 -2.23 -1.18; O 136: 0.16 -2.36 1.56; In 49: 1.50 -0.69 -2.35; O 139: -0.61 2.88 0.18; O 163: -1.79 1.13 -2.11; O 85: 1.53 1.54 2.26; O 144: -2.87 1.31 0.50; O 116: -2.84 -1.32 0.66; O 137: 2.79 -1.16 1.13; O 174: 1.19 1.25 -2.95; O 86: 3.17 1.35 -0.87; O 106: -0.54 -0.01 3.58; O 78: -1.82 -1.85 -2.53; In 13: 2.01 -3.05 0.48; In 38: 0.40 3.33 2.03", "about_this_form": ["In r²SCAN this form's highest filled level lies 0.3 to 0.7 eV under the conduction edge. ", "The perfect film here is a lower form of the cell, to which the search for this defect led."], "O": "atom 106", "is": "the most changed O within 4 Å", "neighbours_(and_how_many_O_each_metal_has)": "Ga at 1.83 Å (4 O), In at 2.12 Å (5 O), In at 2.14 Å (6 O)", "from_the_defect_Å": 3.62, "in_the_perfect_film": "Ga at 1.91 Å (5 O), In at 2.23 Å (6 O), In at 2.25 Å (6 O), In at 2.36 Å (5 O)", "moved_from_there_Å": 0.31, "initial-state_shift_in_r²SCAN_eV": -0.12, "of_which_the_change_from_the_perfect_film_eV": -0.54, "absorption_in_the_perfect_film": {"cross-section_in_Mb_at_every_0.5_eV_from_528_eV": {"r²SCAN, whole hole": "0.00 0.00 0.00 0.00 0.00 0.00 0.02 0.07 0.18 0.43 0.85 1.28 1.49 1.27 0.82 0.57 0.58 0.73 0.87 0.77 0.65 0.61 0.56 0.50 0.46 0.44 0.44 0.44 0.42 0.38 0.32 0.27 0.25 0.24 0.24 0.27 0.28 0.28 0.29 0.29 0.32", "r²SCAN, half a hole": "0.00 0.00 0.00 0.00 0.00 0.02 0.06 0.11 0.23 0.45 0.73 1.05 1.33 1.45 1.13 0.75 0.72 0.93 1.08 0.99 0.87 0.80 0.74 0.68 0.61 0.57 0.56 0.55 0.54 0.48 0.38 0.33 0.30 0.28 0.30 0.32 0.33 0.31 0.30 0.31 0.36", "LAK, whole hole": "0.00 0.00 0.00 0.00 0.00 0.00 0.02 0.07 0.18 0.43 0.84 1.29 1.50 1.25 0.80 0.58 0.58 0.71 0.83 0.73 0.61 0.57 0.52 0.47 0.43 0.41 0.41 0.42 0.41 0.38 0.33 0.28 0.26 0.25 0.24 0.26 0.28 0.28 0.28 0.29 0.32"}, "peaks_in_eV_(and_Mb)": {"r²SCAN, whole hole": "534.0 (1.49), 537.0 (0.87)", "r²SCAN, half a hole": "534.4 (1.45), 537.0 (1.08)", "LAK, whole hole": "534.0 (1.50), 537.0 (0.83)"}, "edge_eV": {"r²SCAN, whole hole": 532.18, "r²SCAN, half a hole": 532.06, "LAK, whole hole": 532.17}, "mean_energy_eV": {"r²SCAN, whole hole": 537.98, "r²SCAN, half a hole": 538.18, "LAK, whole hole": 537.96}}, "absorption_with_the_defect": {"cross-section_in_Mb_at_every_0.5_eV_from_528_eV": {"r²SCAN, whole hole": "0.00 0.00 0.00 0.00 0.00 0.02 0.05 0.12 0.28 0.55 0.79 1.02 1.16 0.94 0.65 0.61 0.71 0.83 0.80 0.68 0.61 0.58 0.57 0.57 0.55 0.55 0.57 0.56 0.50 0.43 0.36 0.32 0.31 0.30 0.28 0.26 0.27 0.30 0.31 0.32 0.34", "r²SCAN, half a hole": "0.00 0.00 0.00 0.00 0.02 0.04 0.09 0.18 0.34 0.49 0.59 0.78 1.11 1.16 0.82 0.70 0.84 0.98 0.95 0.86 0.81 0.75 0.71 0.70 0.70 0.71 0.73 0.72 0.65 0.53 0.43 0.38 0.37 0.36 0.34 0.33 0.34 0.33 0.34 0.35 0.38", "LAK, whole hole": "0.00 0.00 0.00 0.00 0.00 0.02 0.05 0.12 0.28 0.55 0.79 1.01 1.13 0.92 0.65 0.62 0.72 0.81 0.77 0.65 0.58 0.56 0.54 0.55 0.54 0.52 0.53 0.53 0.49 0.43 0.37 0.33 0.32 0.31 0.28 0.25 0.27 0.30 0.31 0.32 0.32"}, "peaks_in_eV_(and_Mb)": {"r²SCAN, whole hole": "534.0 (1.16), 536.6 (0.84)", "r²SCAN, half a hole": "534.3 (1.21), 536.6 (0.99)", "LAK, whole hole": "533.9 (1.13), 536.6 (0.82)"}, "edge_eV": {"r²SCAN, whole hole": 531.93, "r²SCAN, half a hole": 531.75, "LAK, whole hole": 531.93}, "mean_energy_eV": {"r²SCAN, whole hole": 538.32, "r²SCAN, half a hole": 538.58, "LAK, whole hole": 538.32}}, "change_from_the_perfect_film_eV": {"edge": {"r²SCAN, whole hole": -0.25, "r²SCAN, half a hole": -0.31, "LAK, whole hole": -0.24}, "mean energy": {"r²SCAN, whole hole": 0.34, "r²SCAN, half a hole": 0.39, "LAK, whole hole": 0.36}}, "run_times": ["r²SCAN ground state, with core levels and field gradients, in VASP, 2 runs (179 to 180 atoms): 702 to 870 s each on 16 vCPUs (AMD EPYC, Intel Xeon).", "r²SCAN single point with a core hole, and its absorption at that density, in VASP, 2 runs (179 to 180 atoms): 1,839 to 2,255 s each on 16 vCPUs (AMD EPYC, Intel Xeon).", "r²SCAN single point with half a core hole, and its absorption at that density, in VASP, 2 runs (179 to 180 atoms): 2,088 to 2,716 s each on 16 vCPUs (AMD EPYC, Intel Xeon).", "LAK single point with a core hole, and its absorption at that density, in VASP, 2 runs (179 to 180 atoms): 2,019 to 2,330 s each on 16 vCPUs (Intel Xeon).", "LAK ground state, with core levels and field gradients, in VASP, 2 runs (179 to 180 atoms): 504 to 1,841 s each on 16 vCPUs (AMD EPYC)."]}